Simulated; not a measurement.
{"formula": "LiNO3·3H2O", "space_group": "Cmcm", "property": "large polarons", "method": {"name": "r²SCAN+rVV10, by Fröhlich's model and Feynman's solution of it, from the band masses, the Born charges and the vibrations at Γ, with the response to a field in r²SCAN", "program": "dft", "known_error": "In our tests on six simple semiconductors and halides, the electrons' coupling lay within 20% of the value that follows from measurements in five (listed by Devreese, arXiv:cond-mat/0004497) and was half of it in CuCl (whose measured phonon we took from memory), and holes, edges of d or f bands and compounds of Pb, Bi or Po weren't tested."}, "notes": ["Masses are in electron masses, at the polar phonons' energy from each band edge, and α is the Fröhlich coupling. The model leaves out short-range forces, which can trap a carrier whatever its α.", "Here k is in the reciprocal vectors of the cell that is given.", "The remaining notes are on the crystal's structure and ground state.", "The gap in r²SCAN+rVV10 is typically 20 to 30% too narrow, by our tests."], "caution": "Some of these results are doubtful; see the notes after them.", "structure": {"cell": {"a": 6.492, "b": 12.566, "c": 5.933}, "sites": [["Li", "4a", 0, 0, 0], ["N", "4c", 0, 0.2161, 0.25], ["H", "8f", 0, 0.3056, 0.6195], ["H", "8g", 0.186, 0.5408, 0.25], ["H", "8g", 0.2041, 0.4171, 0.25], ["O", "4c", 0, 0.3168, 0.25], ["O", "4c", 0, 0.6476, 0.25], ["O", "8f", 0, 0.1684, 0.066], ["O", "8g", 0.2152, 0.982, 0.25]], "relaxed_in": "r²SCAN+rVV10", "starting_structure": "a measured one from the Crystallography Open Database"}, "values": {"electron_frohlich_coupling": null, "electron_polaron_binding_meV": null, "electron_polaron_mass_m_e": null, "hole_frohlich_coupling": null, "hole_polaron_binding_meV": null, "hole_polaron_mass_m_e": null, "mean_longitudinal_polar_phonon_meV": null}, "ground_state": {"method": "r²SCAN+rVV10", "program": "dft", "energy_above_hull_meV_per_atom": 1, "magnetic_order": "none"}, "notes_on_the_results": {"notes": ["A vibration at Γ is imaginary, at 156i cm⁻¹, so the crystal would distort. That vibration's kinetic energy is 63% O and 33% H.", "ε∞ is 2.19. What follows is for the undistorted crystal, and leaves out any vibration that stays imaginary with the long wave's own field. By the others, 1/ε∞ − 1/ε₀, as a mean over directions, is 0.225. The longitudinal polar modes that screen most lie between 28 and 184 meV. One mean stands for them only roughly. Of all this, only ε∞ counts as a value.", "Electrons, at the zone-boundary point k = (0, 1, 0): the conductivity mass is 3.2, and α uses ⟨√m⟩² = 3.3. Summed over the polar modes, α is 6.13, and with a mean phonon of 70 meV the length √(ħ/2mω) is 4.1 Å. The polaron is bound by 481 meV, and its mass is 27. The polaron's binding and mass are unsure, since so strongly coupled a carrier may well trap itself and hop, which a large polaron's model doesn't describe. None of these numbers for the electrons counts as a value, since the crystal would distort.", "Holes, at Γ: the conductivity mass is 9.7, and α uses ⟨√m⟩² = 11. Summed over the polar modes, α is 11.22, and with a mean phonon of 70 meV the length √(ħ/2mω) is 2.2 Å. The polaron is bound by 1130 meV, and its mass is 3300. With the band's anisotropy, the coupling is taken to add to the polaron's mass as α = 12.44 would in a round band. By direction and band, the masses run from about 5.2 to 26 or more, so one mass stands for them only roughly. The polaron's binding and mass are unsure, since so strongly coupled a carrier may well trap itself and hop, which a large polaron's model doesn't describe. None of these numbers for the holes counts as a value, since the crystal would distort.", "The remaining notes are on the crystal's structure and ground state.", "Its volume ends 7% smaller than in the measured structure from which it began. The calculation leaves out thermal and zero-point expansion."]}, "run_times": {"this_property": ["r²SCAN+rVV10 finite-difference Γ-point phonons with their ground state (28 atoms, 48 k-points): 77 s on 16 vCPUs (AMD EPYC).", "r²SCAN DFPT permittivity and Born charges with their ground state (28 atoms, 48 k-points, further k-points of its own for the field's response): 7 s on 16 vCPUs (AMD EPYC).", "r²SCAN+rVV10 single point with band energies, 2 runs (28 atoms, 48 k-points, bands at 56 k-points): 6 to 7 s each on 16 vCPUs (AMD EPYC).", "Together these used 26 vCPU-minutes."]}}